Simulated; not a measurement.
{"formula": "BaZrO3", "space_group": "Pm-3m", "property": "point defect", "of": {"defect": "interstitial O"}, "method": {"name": "HSE06 supercell at one k-point, with the atoms held where r²SCAN left them after a search in PBEsol, and corrected for its size", "program": "VASP 6.6.1, with our DFT code for the band gap and the permittivities, and pydefect 0.10.1 for the correction", "known_error": "This sort of defect wasn't checked systematically, but donors' levels deeper than 0.1 eV were 0.3 eV from measured ones on average, and anion vacancies' 0.5 eV."}, "notes": ["Charges from 0 to −2 were calculated, in a supercell of 60 atoms whose images lie 10.3 Å apart. There, at one mean-value k-point, away from Γ, VASP relaxed nine defect structures with PBEsol, and then, with r²SCAN, the best at each charge that the defect held. A relaxation stops, often at its first step in the second functional, once it is predicted to gain under 4 meV more in the first or 8 meV in the second, and that gain is counted. One that runs out of steps may have up to 50 meV left. The size correction (after Kumagai and Oba) uses a static permittivity of 54.", "Only its likeliest places were calculated, so a lower one may have been missed. Only the nearest neighbours are listed, so longer bonds may be left out.", "The remaining notes are on the crystal's structure and ground state.", "The gap in r²SCAN is typically 20 to 30% too narrow, by our tests."], "caution": "Some of these results are doubtful; see the notes after them.", "structure": {"cell": {"a": 4.205}, "sites": [["Ba", "1a", 0, 0, 0], ["Zr", "1b", 0.5, 0.5, 0.5], ["O", "3c", 0, 0.5, 0.5]], "relaxed_in": "r²SCAN", "starting_structure": "a measured one from the Crystallography Open Database"}, "values": {"host_band_gap_eV": 4.69, "stable_charges": [0, -2], "further_charges_may_be_stable": true, "transition_levels": [{"charges": "0/-2", "above_valence_band_eV": 2.64, "below_conduction_band_eV": 2.05}]}, "ground_state": {"method": "r²SCAN", "program": "our DFT code", "energy_above_hull_meV_per_atom": 0, "magnetic_order": "none"}, "notes_on_the_results": {"notes": ["VASP then ran HSE06 on three of the defect's structures and on the perfect cell, with the atoms held. Those are the states that were stable in r²SCAN or might become so, and the hybrid hasn't tested any other charge. The valence-band top is the perfect cell's highest level, moved by r²SCAN's step from its k-point to the true top, and the gap of 4.7 eV is HSE06's by our DFT code.", "As the Fermi level rises through the gap, the defect's charge goes from 0 to −2. (0/−2) lies 2.64 eV above the valence-band top and 2.05 eV below the conduction-band bottom. It takes more than one electron at once (negative U), and there the charge −1 lies 0.22 eV higher. No positive state was found to be stable in the gap.", "Counting from the valence-band top, the study from r²SCAN's energies, in the same gap, has (0/−2) at 2.54 eV.", "At a charge of −2, it has 2 Zr at 2.13 Å, 3 O at 2.30 to 2.58 Å and 2 Ba at 2.49 Å, and one O atom has moved 1.1 Å away from it. At a charge of 0, it has 1 O at 1.48 Å, and one O atom has moved 0.7 Å away from it.", "At a charge of 0, HSE06 leaves a force of 1.2 eV/Å, net of any in the perfect cell, on an atom, so that state might gain up to some tenths of an eV by relaxing.", "No run was made at a positive charge, since the search stops where PBEsol shows no level of the defect's own for more holes, so such a state isn't ruled out.", "HSE06 often makes so wide a gap too narrow, by a few tenths of an eV or, in the widest, by over 2 eV, so levels may lie further from one edge or both than is given, and one just inside the true gap may be missed."]}, "run_times": {"this_property": ["Our DFT code, r²SCAN single point (5 atoms, 128 k-points): 2 s on 4 vCPUs (AMD EPYC).", "Our DFT code, HSE06 single point with band energies (5 atoms, 5×5×5 k-mesh, bands at 1 k-point): 8 s on 16 vCPUs (AMD EPYC).", "Our DFT code, r²SCAN single point with band energies (5 atoms, 256 k-points, bands at 4 k-points): 4 s on 4 vCPUs (AMD EPYC).", "Our DFT code, r²SCAN DFPT Γ-point phonons, permittivity and Born charges with their ground state (5 atoms, 128 k-points, 128-point k-mesh for the density and further k-points of its own for the field's response): 17 s on 4 vCPUs (AMD EPYC).", "pydefect, finite-size charge corrections, 8 runs: 2 to 3 s each on 4 vCPUs, summing to 18 s.", "Its runs, timed or not, include those on the perfect crystal, and the semilocal search for the defect's structures."]}}